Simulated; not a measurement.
{"formula": "Ag3NbTe2S2", "space_group": "Cmm2", "property": "lattice thermal conductivity", "of": {"temperature_K": 600}, "method": {"name": "the phonons' Boltzmann equation with three-phonon, four-phonon and isotope scattering, and wave-like tunnelling between branches, on forces from r²SCAN+rVV10", "program": "The DFT code, phono3py 4.13 and FourPhonon 1.3, with our own scripts for the force constants", "known_error": "In our tests near 300 K, some in PBEsol, crystals that were too anharmonic for this method or had imaginary modes came out at 0.3 to 4 times the measured value."}, "notes": ["Te and S are ordered here on sites with like surroundings, over which a real sample may mix them at random. The conductivity is the ordered model's. Scattering by disorder is left out, so the disordered alloy's may be several times lower, above all where it mixes unlike masses.", "An element's sites are numbered in the order in which the structure lists them.", "Wavevectors q are in the reciprocal axes of the conventional cell.", "The values leave out spin–orbit coupling.", "The remaining notes are on the crystal's structure and ground state.", "r²SCAN+rVV10 puts Cu's and Ag's filled d levels too high, so such a compound's gap is typically 0.6 to 1.1 eV too narrow, and can close."], "caution": "Some of these results are doubtful; see the notes after them.", "values": {"conductivity_W_per_m_K": null}, "structure": {"cell": {"a": 8.4, "b": 9.036, "c": 6.126}, "sites": [["Ag", "2a", 0, 0, 0], ["Ag", "4c", 0.25, 0.25, 0.4954], ["Nb", "2a", 0, 0, 0.4981], ["Te", "4d", 0.267, 0, 0.7504], ["S", "4e", 0, 0.2091, 0.2779]], "relaxed_in": "r²SCAN+rVV10", "starting_structure": "a calculated one from the Open Quantum Materials Database"}, "ground_state": {"method": "r²SCAN+rVV10", "program": "dft", "energy_above_hull_meV_per_atom": 137, "magnetic_order": "none"}, "notes_on_the_results": {"notes": ["The conductivity isn't settled, since at 600 K the calculated widths of its phonons are on average 8.3% of their frequencies, and we trust this perturbation theory only up to 8%. Without four-phonon scattering, whose calculated rates are unsure once they are so high, the mean width would be 4.2%. The fitted force constants give no imaginary phonon.", "The solution itself came to 0.85 W/(m K), as a mean over directions. That and the figures below may be far off, and count as no values. In our tests, crystals that were too anharmonic mostly came out at 0.4 to 0.9 times their measured conductivities, but CuI at 4 times. The force constants were fitted to the forces in 178 randomly displaced supercells, with Born charges found by perturbation theory with r²SCAN.", "By direction, the solution came to 0.80 W/(m K) along a, 0.89 along b and 0.87 along c.", "The heat capacity is 1.40 MJ/(m³ K). In displacements as large as classical thermal motion's, the cubic forces are 30% of the harmonic ones. The strongest bonds set that figure, which says little of a loosely held atom. Over all the modes, most of which carry little heat, the phonons' widths are on average 8.3% of their frequencies, and would be 4.2% without four-phonon scattering. Four-phonon collisions make 39% of the scattering of those that carry the heat.", "Half of the heat is carried by phonons below 19 cm⁻¹, and nine tenths below 48, in a spectrum that reaches 399 and whose widest gap runs from 271 to 389. Half is carried by free paths of over 33 nm, in modes that hold 0.48% of the heat capacity. Half is carried by phonons that are faster than 1.4 km/s, and half by those that live longer than 17 ps. These medians follow whichever modes still carry the heat, so more scattering can raise them.", "By frequency, in steps of 10 cm⁻¹ from zero, the shares of the heat are 12, 41, 22, 9, 8 and 6%, with 2% above 60. By branch, counted from the lowest at each wavevector, the first 6 carry 31, 27, 25, 4, 5 and 5%, and the other 18 together 2%.", "These are the 8 modes with the largest shares of the heat on this mesh of 1,386 wavevectors, each with its number of equivalent wavevectors, its frequency, speed and lifetime, and their joint share: branch 3 at q = (0, 0, 1/11), ×2, 15 cm⁻¹, 3.0 km/s, 63 ps, 3.6%; branch 3 at q = (0, 1/7, 0), ×2, 15 cm⁻¹, 2.8 km/s, 61 ps, 3.3%; branch 3 at q = (1/9, 0, 1/11), ×4, 18 cm⁻¹, 2.5 km/s, 43 ps, 2.9%; branch 2 at q = (1/9, 1/7, 1/11), ×8, 15 cm⁻¹, 2.0 km/s, 36 ps, 2.9%; branch 3 at q = (0, 1/7, 1/11), ×4, 19 cm⁻¹, 2.5 km/s, 33 ps, 2.2%; branch 3 at q = (1/9, 0, 0), ×2, 14 cm⁻¹, 3.1 km/s, 43 ps, 2.2%; branch 1 at q = (0, 1/7, 0), ×2, 6 cm⁻¹, 1.2 km/s, 210 ps, 2.0%; branch 2 at q = (1/9, 1/7, 0), ×4, 11 cm⁻¹, 1.5 km/s, 82 ps, 2.0%. The modes nearest Γ also stand for the longer waves that the mesh misses, so their shares, and those of the lowest frequencies, depend on the mesh. The four-phonon rates are sampled at random, so the lifetime and share of a mode that is scattered mostly that way can be far off.", "It would be 72% higher without four-phonon scattering, the same with one isotope of each element, and 1% lower by relaxation times, which treat every collision as resisting the flow. Tunnelling between modes gives 10% of it, or 0.09 W/(m K), which is left out of the shares of the heat above. Our own correction for the longest sound waves, which phono3py's mesh samples poorly, gives 13% of the conductivity. In grains of 100 nm, whose walls scatter every phonon, it is 0.62 W/(m K), or 73% as much. That includes 0.09 W/(m K) of tunnelling, which was calculated again with the walls' scattering added to the modes' widths. Of the heat in those grains, tunnelling aside, half is carried below 23 cm⁻¹ and nine tenths below 51, and the lowest three branches carry 76%. With tunnelling, the conductivity within such a grain is 0.59 W/(m K) along a, 0.64 along b and 0.62 along c. Tunnelling isn't calculated again for the mean values without four-phonon scattering and with one isotope of each element, but is held at 0.09 W/(m K).", "By the fitted force constants, the lowest optical mode at Γ is 36 cm⁻¹, with 61% of its kinetic energy on Ag (38% on Ag2 and 23% on Ag1) and 35% on Te; and the lowest mode of the waves that double the cell, at the zone-boundary point q = (1, 0, 0), is 17 cm⁻¹, with 62% of its kinetic energy on Ag (62% on Ag2) and 33% on Te. Under 40 cm⁻¹ the fit can be off by tens of cm⁻¹, and can hide a weak instability. A mode can be low because its atoms are heavy, so these shares needn't show which atom is held most loosely.", "At 600 K its phonons are strongly damped. Heat then also shifts their frequencies, which is left out, and can change the value by a third or more.", "A separate calculation of its harmonic spectrum, by frozen waves, found no imaginary mode at its own wavevectors."]}, "run_times": {"this_property": ["Drawing of randomly displaced supercells: 1 s on 4 vCPUs (Intel Xeon).", "r²SCAN+rVV10 single point, 156 runs: from 7 s (32 atoms, 6 k-points) to 45 s (40 atoms, 9 k-points) on 16 vCPUs, summing to 34 min.", "r²SCAN+rVV10 single point, 26 runs (24 atoms): from 16 s (2×2×2 k-mesh) to 22 s (9 k-points) on 4 vCPUs (AMD EPYC), summing to 8.2 min.", "r²SCAN DFPT permittivity and Born charges with their ground state (8 atoms, 105 k-points, further k-points of its own for the field's response): 25 s on 16 vCPUs (AMD EPYC).", "phono3py and FourPhonon, phonon Boltzmann transport with three-phonon scattering and randomly sampled four-phonon processes, after a fit of force constants to given forces (8 atoms, 1,386 three-phonon q-points): 3.8 min on 16 vCPUs (AMD EPYC).", "Together these used 11 vCPU-hours."]}}